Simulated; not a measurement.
{"material": "amorphous Hf₀.₉Mg₀.₁O₁.₉ on InSb", "family": "amorphous insulators on silicon, germanium and other cubic channels", "design": {"channel": "InSb", "host": "Hf", "guest": "Mg", "share": 0.1, "nitrogen": 0}, "what": "one cell of amorphous Hf₀.₉Mg₀.₁O₁.₉", "formula": "Hf32Mg4O68", "method": "Quenched from the melt with the learned potential PET-MAD, which also gave the vibrations, and relaxed with its cell in r²SCAN (our DFT code). The gap with vibrations is from one snapshot, so its difference from the gap at rest is noisy. A gap is at Γ. It passes over one filled level for every 20 anions, and up to as many empty ones that are spread over fewer than ten atoms. The optical permittivity is from r²SCAN in VASP.", "check_against_measurements": {"summary": "This method failed its check, against internal photoemission from one group on 12 channels and photoemission from seven groups on silicon. Between channels, a change in the insulator's conduction edge over the channel's valence edge was 0.68 eV off (root mean square), where 0.5 was allowed and predicting no change gives 0.70. A change of insulator was 0.69 eV off for electrons, against 0.64, and 0.87 for holes, against 0.92. Without silica, both were about twice as far off as predicting no change. Against internal photoemission, the conduction edges of insulators other than silica lay 0.5 eV too low on silicon, on average, and 0.5 eV too high on germanium. Barriers for holes were 0.7 eV too high on average, and Al₂O₃'s and HfO₂'s on silicon 0.9 to 2.3 eV too high. Nine of the alloy channels weren't compared, SiGe among them. The channel's gap, which the barrier for electrons subtracts, is unchecked, as are the density, the permittivity and the bonds.", "properties": {}}, "caveats": ["By our own rule, a cell is partly crystallised if its cations' strongest Bragg peak is over half a perfect crystal's. Glassy ones have 0.15 to 0.4 of it, and some lie between.", "The hybrid's gaps of these glasses can miss those of real films by about 2 eV either way. Silica's is 9.9 eV against a measured 8.9 (Afanas'ev and Stesmans, 2000)."], "quench_ps": 13.8, "partly_crystallised": false, "density_g_cm3": 8.739, "optical_permittivity_zz": 4.077, "gap_ev": {"r2scan": 4.594, "hse06": 5.696, "dielectric_dependent_pbe0": 6.414, "dielectric_dependent_pbe0_with_vibrations": 5.779}, "cations": {"Hf": {"anions_around": 6.438, "median_bond_angstrom": 2.111}, "Mg": {"anions_around": 5.25, "median_bond_angstrom": 2.068}}, "largest_force_left_ev_angstrom": 0.02, "structure_from_learned_potential": {"lattice_angstrom": [[10.951, 0.0, 0.0], [0.0, 10.951, 0.0], [0.0, 0.0, 10.951]], "sites_fractional": [["O", 0.2694, 0.6673, 0.3822], ["Hf", 0.5717, 0.3498, 0.4175], ["Hf", 0.2995, 0.9928, 0.1276], ["Hf", 0.0103, 0.3037, 0.4686], ["O", 0.6166, 0.5671, 0.7385], ["O", 0.5695, 0.2385, 0.2651], ["O", 0.9415, 0.3206, 0.6411], ["Hf", 0.5274, 0.7654, 0.1386], ["Hf", 0.5577, 0.1731, 0.6669], ["Mg", 0.7083, 0.2313, 0.9273], ["O", 0.6006, 0.1835, 0.4857], ["O", 0.878, 0.0528, 0.6753], ["Hf", 0.9921, 0.2559, 0.0335], ["Hf", 0.2357, 0.6436, 0.1927], ["O", 0.2938, 0.8669, 0.5959], ["O", 0.3785, 0.1568, 0.5925], ["O", 0.9275, 0.1308, 0.4481], ["O", 0.2197, 0.9097, 0.9693], ["Hf", 0.7619, 0.9423, 0.7677], ["O", 0.9652, 0.4678, 0.39], ["Hf", 0.2389, 0.045, 0.5544], ["Hf", 0.5219, 0.0697, 0.3256], ["O", 0.5223, 0.9541, 0.1786], ["O", 0.5468, 0.7391, 0.5141], ["O", 0.9212, 0.8998, 0.3846], ["Mg", 0.299, 0.8385, 0.401], ["O", 0.8952, 0.2788, 0.8632], ["Mg", 0.5081, 0.0082, 0.9107], ["O", 0.3252, 0.4635, 0.7053], ["Hf", 0.6684, 0.6875, 0.8674], ["O", 0.6031, 0.3913, 0.9555], ["O", 0.6433, 0.0851, 0.8198], ["Hf", 0.7949, 0.5052, 0.3252], ["O", 0.1194, 0.9846, 0.1546], ["O", 0.435, 0.961, 0.4467], ["O", 0.1452, 0.2133, 0.5845], ["O", 0.3348, 0.8213, 0.1961], ["Hf", 0.894, 0.7634, 0.2429], ["O", 0.8987, 0.9392, 0.1648], ["O", 0.2058, 0.4729, 0.2484], ["O", 0.3865, 0.3225, 0.1163], ["O", 0.6632, 0.5064, 0.4678], ["Hf", 0.9629, 0.718, 0.704], ["O", 0.6149, 0.8106, 0.7412], ["O", 0.0267, 0.0982, 0.9248], ["O", 0.97, 0.757, 0.0614], ["Hf", 0.0222, 0.0399, 0.3028], ["O", 0.0735, 0.6962, 0.5663], ["O", 0.6343, 0.4624, 0.2192], ["Hf", 0.7248, 0.9539, 0.0992], ["O", 0.1192, 0.2176, 0.3415], ["O", 0.1782, 0.6182, 0.0158], ["Hf", 0.7038, 0.6651, 0.5553], ["O", 0.062, 0.6885, 0.2744], ["O", 0.3736, 0.4577, 0.929], ["O", 0.3781, 0.0931, 0.9947], ["O", 0.5996, 0.6212, 0.026], ["O", 0.5005, 0.3588, 0.6012], ["O", 0.0319, 0.4279, 0.0459], ["Hf", 0.1135, 0.5891, 0.4311], ["O", 0.7165, 0.0402, 0.315], ["O", 0.8279, 0.9623, 0.9435], ["O", 0.6397, 0.9973, 0.602], ["O", 0.9364, 0.1692, 0.1917], ["O", 0.0534, 0.8342, 0.8196], ["Hf", 0.5047, 0.4228, 0.7841], ["Hf", 0.3092, 0.2581, 0.9519], ["Hf", 0.307, 0.3354, 0.5736], ["Hf", 0.7544, 0.2153, 0.2207], ["O", 0.5927, 0.8526, 0.9816], ["O", 0.1779, 0.2291, 0.0888], ["Hf", 0.2581, 0.2967, 0.2509], ["Mg", 0.7418, 0.4812, 0.0564], ["O", 0.3063, 0.706, 0.7997], ["Hf", 0.4879, 0.8779, 0.6123], ["O", 0.4182, 0.6105, 0.1647], ["Hf", 0.2325, 0.5561, 0.843], ["O", 0.1608, 0.4267, 0.5062], ["O", 0.1694, 0.9737, 0.4025], ["O", 0.0463, 0.5763, 0.8122], ["Hf", 0.8274, 0.4174, 0.7508], ["O", 0.4139, 0.9565, 0.771], ["O", 0.8077, 0.6765, 0.3963], ["Hf", 0.9836, 0.588, 0.9942], ["O", 0.8174, 0.5362, 0.9044], ["O", 0.8094, 0.319, 0.0799], ["O", 0.6759, 0.315, 0.7403], ["O", 0.3475, 0.1148, 0.2612], ["O", 0.4438, 0.2465, 0.8108], ["O", 0.8251, 0.7647, 0.8323], ["Hf", 0.812, 0.9972, 0.4956], ["O", 0.8217, 0.8278, 0.6032], ["O", 0.1636, 0.2834, 0.8396], ["O", 0.6755, 0.1233, 0.0712], ["Hf", 0.0329, 0.1781, 0.7514], ["Hf", 0.497, 0.4606, 0.0923], ["Hf", 0.2421, 0.8773, 0.7911], ["O", 0.777, 0.3233, 0.3689], ["O", 0.847, 0.5752, 0.6509], ["O", 0.8538, 0.5805, 0.1635], ["O", 0.3805, 0.3445, 0.3988], ["O", 0.1511, 0.0275, 0.7138], ["O", 0.6996, 0.7883, 0.1977], ["Hf", 0.0216, 0.9251, 0.9949]]}, "structure_after_r2scan": {"lattice_angstrom": [[10.682, 0.136, -0.09], [0.136, 11.166, -0.235], [-0.09, -0.235, 10.994]], "sites_fractional": [["O", 0.2758, 0.6739, 0.3848], ["Hf", 0.5857, 0.3419, 0.4409], ["Hf", 0.2985, 0.9936, 0.1196], ["Hf", 0.9997, 0.3128, 0.4636], ["O", 0.6159, 0.5512, 0.7495], ["O", 0.5669, 0.2385, 0.2888], ["O", 0.9359, 0.3232, 0.6387], ["Hf", 0.5246, 0.7666, 0.1319], ["Hf", 0.5647, 0.1643, 0.6711], ["Mg", 0.709, 0.2288, 0.9241], ["O", 0.6523, 0.182, 0.5069], ["O", 0.8738, 0.053, 0.6746], ["Hf", 0.9928, 0.2562, 0.0327], ["Hf", 0.2381, 0.6469, 0.1991], ["O", 0.292, 0.8715, 0.5864], ["O", 0.3882, 0.1468, 0.5825], ["O", 0.9258, 0.1389, 0.4477], ["O", 0.2212, 0.9104, 0.9629], ["Hf", 0.7676, 0.9318, 0.7647], ["O", 0.9676, 0.4786, 0.3892], ["Hf", 0.2351, 0.0478, 0.5533], ["Hf", 0.5163, 0.0666, 0.3181], ["O", 0.5113, 0.9574, 0.1666], ["O", 0.5404, 0.7319, 0.5071], ["O", 0.9082, 0.9117, 0.3868], ["Mg", 0.2983, 0.8437, 0.3922], ["O", 0.8987, 0.285, 0.8601], ["Mg", 0.509, 0.0093, 0.9094], ["O", 0.3227, 0.4575, 0.7097], ["Hf", 0.6676, 0.6853, 0.867], ["O", 0.6026, 0.3892, 0.9581], ["O", 0.6458, 0.0778, 0.8183], ["Hf", 0.7948, 0.5099, 0.3219], ["O", 0.1167, 0.9956, 0.1496], ["O", 0.4454, 0.9535, 0.4342], ["O", 0.1449, 0.2139, 0.5845], ["O", 0.3276, 0.8225, 0.1916], ["Hf", 0.892, 0.7679, 0.246], ["O", 0.8974, 0.9384, 0.1666], ["O", 0.2123, 0.4789, 0.2569], ["O", 0.392, 0.3253, 0.1221], ["O", 0.6647, 0.5058, 0.4662], ["Hf", 0.9643, 0.7105, 0.7058], ["O", 0.6217, 0.7949, 0.7269], ["O", 0.0212, 0.0977, 0.9226], ["O", 0.9792, 0.7594, 0.0672], ["Hf", 0.0126, 0.0446, 0.299], ["O", 0.0867, 0.6828, 0.5777], ["O", 0.6467, 0.4441, 0.2071], ["Hf", 0.7189, 0.9606, 0.1017], ["O", 0.1133, 0.2278, 0.3374], ["O", 0.1834, 0.6132, 0.0208], ["Hf", 0.7064, 0.6712, 0.5534], ["O", 0.0614, 0.6897, 0.2833], ["O", 0.3709, 0.4556, 0.9336], ["O", 0.3741, 0.0945, 0.9922], ["O", 0.5937, 0.6218, 0.0225], ["O", 0.5031, 0.3461, 0.6084], ["O", 0.0259, 0.4291, 0.0497], ["Hf", 0.1259, 0.5849, 0.4322], ["O", 0.7114, 0.0486, 0.2936], ["O", 0.8247, 0.9616, 0.945], ["O", 0.638, 0.9873, 0.6025], ["O", 0.9276, 0.1687, 0.1858], ["O", 0.0472, 0.841, 0.8143], ["Hf", 0.5046, 0.415, 0.7913], ["Hf", 0.3108, 0.2585, 0.9557], ["Hf", 0.3047, 0.3286, 0.5768], ["Hf", 0.7442, 0.2284, 0.2114], ["O", 0.5915, 0.8498, 0.9761], ["O", 0.1792, 0.235, 0.0916], ["Hf", 0.2598, 0.3012, 0.2559], ["Mg", 0.7444, 0.4782, 0.0521], ["O", 0.3028, 0.7071, 0.7986], ["Hf", 0.4875, 0.8734, 0.6047], ["O", 0.4265, 0.6147, 0.1769], ["Hf", 0.2344, 0.561, 0.8444], ["O", 0.1604, 0.4237, 0.5076], ["O", 0.1664, 0.9812, 0.3968], ["O", 0.046, 0.5758, 0.8186], ["Hf", 0.8214, 0.4196, 0.7524], ["O", 0.4162, 0.9467, 0.7701], ["O", 0.8005, 0.6806, 0.3934], ["Hf", 0.9842, 0.5885, 0.0008], ["O", 0.8163, 0.538, 0.9065], ["O", 0.8076, 0.3152, 0.0704], ["O", 0.6772, 0.3064, 0.7489], ["O", 0.3439, 0.1187, 0.2573], ["O", 0.443, 0.2413, 0.8119], ["O", 0.8271, 0.7596, 0.8408], ["Hf", 0.8039, 0.0216, 0.4973], ["O", 0.8314, 0.818, 0.6108], ["O", 0.1614, 0.2772, 0.8441], ["O", 0.6635, 0.1266, 0.0659], ["Hf", 0.029, 0.1797, 0.7505], ["Hf", 0.4941, 0.4634, 0.0936], ["Hf", 0.2395, 0.8775, 0.7835], ["O", 0.7948, 0.3279, 0.3673], ["O", 0.8415, 0.5733, 0.6536], ["O", 0.8508, 0.5869, 0.1631], ["O", 0.3834, 0.339, 0.4095], ["O", 0.1494, 0.0296, 0.7113], ["O", 0.6958, 0.7969, 0.1964], ["Hf", 0.0168, 0.9267, 0.9936]]}, "run_times": ["r²SCAN and HSE06 on the channel's crystal in our DFT code (8 atoms): 59 s on 16 vCPUs (AMD EPYC).", "melt, quench and vibrations of the glass with PET-MAD, 6 runs (104 atoms): 1,799 to 2,653 s each on 4 vCPUs (AMD EPYC).", "r²SCAN relaxation of the glass in our DFT code, 6 runs (104 atoms): 200 to 712 s each on 16 vCPUs (AMD EPYC).", "levels of the glass in our DFT code, once with HSE06 and twice with dielectric-dependent PBE0, 6 runs (104 atoms): 451 to 629 s each on 16 vCPUs (AMD EPYC).", "melt and quench of the insulator on the channel with PET-MAD, 10 runs (277 atoms): 995 to 1,517 s each on 16 vCPUs (AMD EPYC).", "r²SCAN relaxation of the stack in our DFT code, 10 runs (277 atoms): 444 to 1,409 s each on 16 vCPUs (AMD EPYC, Intel Xeon)."]}